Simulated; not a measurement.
{"step": "TiI4* → TiI3* + I*", "covered_by": "I*, 9 in the cell, or 6.6 a nm²", "face": "γ-TiAl(110)", "about": "Part of a network of reactions for the thermal atomic layer deposition of TiAl on itself. The slab was cut from the crystal at rev-vdW-DF2's lattice (a = 2.808, c = 4.064 Å), and is 8.4 Å thick, with its lowest 57% of atoms held and Al outermost. Its indices are those of the usual four-atom cell, whose a is √2 times that one. In rev-vdW-DF2 it had the lowest surface energy, by only 1 to 3%, of 8 endings of 5 low-index faces that aren't polar, each in its smallest cell, at chemical potentials midway between those of the film's equilibria with its two neighbouring solids. In rev-vdW-DF2's tests of this slab with Cl, CO and an adatom, a finer k-mesh than the energies' moved an energy of adsorption by up to 0.02 eV (1.3%), a wider cell (where the site was the same) by 0.02 eV (1.4%), and more held layers by 0.09 eV (6.0%), where the percentages are of those energies' mean size. The film is taken to be this form of the crystal, though it may grow in another, or be amorphous. The clean slab has no moment in rev-vdW-DF2, but r²SCAN+rVV10 has a magnetic state that is 5 meV an atom lower, which isn't used.", "method": "Plane-wave PAW DFT in our DFT code. rev-vdW-DF2 made the structures and vibrations, from starts that learned potentials proposed, and r²SCAN+rVV10, optB88-vdW and RPBE are single points on those structures. optB88-vdW is close kin to rev-vdW-DF2, so their agreement shows little. RPBE has no dispersion, so it binds large fragments too weakly, to the slab and to each other. A star marks what is adsorbed. Energies are electronic, with no zero-point energy unless they say so. PET-MAD ran with D3 dispersion. The slab is Al48Ti36, with its lowest 48 atoms held, in a cell of 1.37 nm² by 30 Å, with a dipole correction. Its k-mesh is 2×2 shifted for structures and 3×3 for energies, which are extrapolated from a Gaussian smearing of 0.2 eV. Each energy had a search for lower electronic states. rev-vdW-DF2's also tested for a magnet, and the other methods have spin only where it found one. In a bond or a structure the slab's atoms are marked (s) and the layer's (l), and z is from the slab's highest atom under the layer alone. Atoms count as bonded within 1.22 times the sum of their covalent radii plus 0.1 Å, and hollows of different stacking aren't told apart. Wavenumbers are with the slab held still, so by the reduced mass the stretch of a bond to one of its atoms is too low, by up to about half where that atom is much the lighter. The layer is held still too, so the stretch of a heavy atom's bond to one of its light atoms can be several times too low. The layer's copies are spectators, and whatever the equation names is added to them. Every structure has that same count, which stay whole on the slab but are arranged anew, and its energy is taken against the layer alone, as its own search arranged it, which needn't be the lowest way. What is added can squeeze the spectators into the rest of a small cell, which can cost more than on a wide face at this coverage. Only a metal atom that is added, bare or in a complex, may bond to spectators, and not if one of its ligands is their like. Any other bond to one counts as another species, and so as another step. Whether such a layer would form, or last at a process's temperature, isn't tested here. Each reactant and product is at its lowest found, in a cell of its own with the whole layer. But TiI4* was sought by landing the free molecule, so a lower form may lie behind a barrier. A path may pass through such a form, and the values still count from the given one.", "the_layer_alone_in_rev-vdW-DF2": {"copies_by_their_bonds": {"I to 2 Al": 5, "I to 1 Al": 2, "I to 2 Al and 2 Ti": 1, "I to 1 Al and 2 Ti": 1}, "it_rebuilds_the_face": "It moves atoms of the slab by up to about 1.4 Å."}, "search": "The learned potential PET-MAD began 36 scans and 80 guesses with the bonds half made, tried tops in 64 further arrangements of the spectators, and refined the lowest.", "known_errors": ["Against 15 barriers of small molecules on Ru, Rh, Ir and NiAl, derived from measurements (three are those of functionals that match molecular beams, one of them RPBE), the mean absolute error was 0.41 eV (46% of the mean size) in rev-vdW-DF2, 0.50 (55%) in r²SCAN+rVV10, 0.35 (39%) in optB88-vdW and 0.16 (18%) in RPBE. On average rev-vdW-DF2 put the 7 from the gas 0.56 eV (77%) too low, the 5 splittings on the surface 0.29 eV (31%) too low and the 3 recombinations 0.28 eV (22%) too high. In rev-vdW-DF2, 29 differences between them of over 0.2 eV (0.87 on average) were 58% off, and 86% had the right sign. So rev-vdW-DF2 missed our pass mark (0.2 eV and 25%, with differences under 50% off and 85% right in sign). RPBE met it. Trends between faces are barely tested. No measured case had a halogen, a precursor or a large ligand, or was on Mo or a silicide.", "In all 26 whole reactions that were checked against tabulated enthalpies (of metal halides, carbonyls and RuO₄), all four methods put the way from the gaseous precursor to the film too far uphill, by a mean 1.6 to 1.9 eV a molecule (47% to 57% of the mean size). Their spread doesn't show this error, and how it's shared among the steps is unknown.", "That check is of clean faces. Among spectators only two values were checked, water's binding among O on Ru and CO's barrier to burning among O on Rh (with 0.44 of a layer, against the measured 0.5), and the mean absolute error was 0.18 eV (20% of the mean size) in rev-vdW-DF2, 0.33 (37%) in r²SCAN+rVV10, 0.18 (21%) in optB88-vdW and 0.27 (30%) in RPBE. These are too few for a pass.", "A lower arrangement may exist. A fragment that is no step's reactant has seldom had such a start.", "Of 161 random states and tops on covered faces, a search twice as long from another seed found one lower by over 0.1 eV for 29 (18%), by 1.12 eV at most, and only a higher one for 25. It found one for 1 of the 2 that had none.", "In 14 random cases with no spin in the narrower cells, VASP's r²SCAN+rVV10 gave the saddles' heights over their two ends within 0.008 eV of this program's on average (1.0% of their mean size), and 0.04 eV at worst."], "outcome": "Its barrier is unknown, which doesn't show that the step is slow. The search with the potential found no path from these reactants to these products. That may mean that the layer leaves it no room or reacts with it, or only that the search failed.", "notes": ["TiI4* is bound differently on the clean face (I to 1 Al (×3)), so the two faces' values are of unlike states."], "doubts": ["Some of these results are doubtful; see the notes after them."], "notes_on_the_results": {"doubts": ["TiI4*, with the layer, moves an atom of the slab by about 1.37 Å, so it doesn't simply lie on the face as that was cut.", "TiI4* on the clean face has a moment, but r²SCAN+rVV10 would make the whole slab a magnet. So that method ran without spin, and its energy includes rev-vdW-DF2's change with spin, of -0.06 eV.", "TiI4* on the clean face has a moment in RPBE that differs from rev-vdW-DF2's by over 2 μB, so that energy may include the slab's own magnetism."]}, "run_times": ["a search for a fragment's layers with the learned potential PET-MAD (98 atoms): 3,513 s on 16 vCPUs (AMD EPYC).", "anneals by molecular dynamics, and relaxations with a learned potential, and not DFT (93 atoms): 128 s on one shared H100.", "relaxations with a learned potential, and not DFT (93 atoms): 2 s on one shared H100.", "rev-vdW-DF2 relaxation of a slab in our DFT code, 4 runs (93 atoms): 62 to 315 s each on 16 vCPUs (AMD EPYC).", "rev-vdW-DF2 single point on a slab in our DFT code, with a search for lower electronic states (93 atoms): 496 s on 16 vCPUs (AMD EPYC).", "a search for a fragment's poses with the learned potential PET-MAD (89 atoms): 401 s on 16 vCPUs (AMD EPYC).", "a search for a step's saddles with the learned potential PET-MAD, 2 runs (89 to 98 atoms): 1,313 to 2,263 s each on 16 vCPUs (AMD EPYC, Intel Xeon).", "a search for a fragment's poses among spectators with the learned potential PET-MAD (98 atoms): 722 s on 16 vCPUs (AMD EPYC)."]}